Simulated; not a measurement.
{"step": "RuCl2(CO)3* → RuCl2(CO)2* + CO*", "covered_by": "CO*, 8 in the cell, or 7.9 a nm²", "face": "Ru(0001)", "about": "Part of a network of reactions for the thermal atomic layer deposition of Ru on itself. The slab was cut from the crystal at rev-vdW-DF2's lattice (a = 2.711, c = 4.276 Å), and is 6.4 Å thick, with its lowest 50% of atoms held. In rev-vdW-DF2's tests of this slab with Cl, CO and an adatom, a finer k-mesh than the energies' moved an energy of adsorption by up to 0.01 eV (0.5%), a wider cell (where the site was the same) by 0.01 eV (0.6%), and more held layers by 0.07 eV (3.3%), where the percentages are of those energies' mean size.", "method": "Plane-wave PAW DFT in our DFT code. rev-vdW-DF2 made the structures and vibrations, from starts that learned potentials proposed, and r²SCAN+rVV10, optB88-vdW and RPBE are single points on those structures. optB88-vdW is close kin to rev-vdW-DF2, so their agreement shows little. RPBE has no dispersion, so it binds large fragments too weakly, to the slab and to each other. A star marks what is adsorbed. Energies are electronic, with no zero-point energy unless they say so. PET-MAD ran with D3 dispersion. The slab is Ru64, with its lowest 32 atoms held, in a cell of 1.02 nm² by 25 Å, with a dipole correction. Its k-mesh is 2×2 shifted for structures and 3×3 shifted for energies, which are extrapolated from a Gaussian smearing of 0.2 eV. Each energy had a search for lower electronic states. rev-vdW-DF2's also tested for a magnet, and the other methods have spin only where it found one. In a bond or a structure the slab's atoms are marked (s) and the layer's (l), and z is from the slab's highest atom under the layer alone. Atoms count as bonded within 1.22 times the sum of their covalent radii plus 0.1 Å, and hollows of different stacking aren't told apart. Wavenumbers are with the slab held still, so by the reduced mass the stretch of a bond to one of its atoms is too low, by up to about half where that atom is much the lighter. The layer is held still too, so the stretch of a heavy atom's bond to one of its light atoms can be several times too low. The layer's copies are spectators, and whatever the equation names is added to them. Every structure has that same count, which stay whole on the slab but are arranged anew, and its energy is taken against the layer alone, as its own search arranged it, which needn't be the lowest way. What is added can squeeze the spectators into the rest of a small cell, which can cost more than on a wide face at this coverage. Only a metal atom that is added, bare or in a complex, may bond to spectators, and not if one of its ligands is their like. Any other bond to one counts as another species, and so as another step. Whether such a layer would form, or last at a process's temperature, isn't tested here. Each reactant and product is at its lowest found, in a cell of its own with the whole layer. But RuCl2(CO)3* was sought by landing the free molecule, so a lower form may lie behind a barrier. A path may pass through such a form, and the values still count from the given one.", "the_layer_alone_in_rev-vdW-DF2": {"copies_by_their_bonds": {"C to 1 Ru": 8}}, "search": "The learned potential PET-MAD began 18 scans and 40 guesses with the bonds half made, tried tops in 80 further arrangements of the spectators, and refined the lowest. DFT tried 3 of its lowest paths, and a lower one may exist. Moves between sites, of the spectators too, are taken to be faster than the step.", "known_errors": ["Against 15 barriers of small molecules on Ru, Rh, Ir and NiAl, derived from measurements (three are those of functionals that match molecular beams, one of them RPBE), the mean absolute error was 0.41 eV (46% of the mean size) in rev-vdW-DF2, 0.50 (55%) in r²SCAN+rVV10, 0.35 (39%) in optB88-vdW and 0.16 (18%) in RPBE. On average rev-vdW-DF2 put the 7 from the gas 0.56 eV (77%) too low, the 5 splittings on the surface 0.29 eV (31%) too low and the 3 recombinations 0.28 eV (22%) too high. In rev-vdW-DF2, 29 differences between them of over 0.2 eV (0.87 on average) were 58% off, and 86% had the right sign. So rev-vdW-DF2 missed our pass mark (0.2 eV and 25%, with differences under 50% off and 85% right in sign). RPBE met it. Trends between faces are barely tested. No measured case had a halogen, a precursor or a large ligand, or was on Mo or a silicide.", "In all 26 whole reactions that were checked against tabulated enthalpies (of metal halides, carbonyls and RuO₄), all four methods put the way from the gaseous precursor to the film too far uphill, by a mean 1.6 to 1.9 eV a molecule (47% to 57% of the mean size). Their spread doesn't show this error, and how it's shared among the steps is unknown.", "That check is of clean faces. Among spectators only two values were checked, water's binding among O on Ru and CO's barrier to burning among O on Rh (with 0.44 of a layer, against the measured 0.5), and the mean absolute error was 0.18 eV (20% of the mean size) in rev-vdW-DF2, 0.33 (37%) in r²SCAN+rVV10, 0.18 (21%) in optB88-vdW and 0.27 (30%) in RPBE. These are too few for a pass.", "A lower arrangement may exist. A fragment that is no step's reactant has seldom had such a start.", "Of 161 random states and tops on covered faces, a search twice as long from another seed found one lower by over 0.1 eV for 29 (18%), by 1.12 eV at most, and only a higher one for 25. It found one for 1 of the 2 that had none.", "In 14 random cases with no spin in the narrower cells, VASP's r²SCAN+rVV10 gave the saddles' heights over their two ends within 0.008 eV of this program's on average (1.0% of their mean size), and 0.04 eV at worst."], "outcome": "The top is a saddle that was converged on DFT's forces, with a negative curvature along its mode. DFT relaxations from its two sides gave the structures before and after it. Those could stop at 0.05 eV/Å, so either may be a shelf and no true minimum.", "top_above_the_reactants_eV": {"covered": {"rev-vdW-DF2": 0.42, "r²SCAN+rVV10": 0.39, "optB88-vdW": 0.53, "RPBE": 0.79, "range": "0.40 eV, 75% of their mean size (0.14 eV without RPBE)"}, "clean": {"rev-vdW-DF2": 0.2, "r²SCAN+rVV10": 0.15, "optB88-vdW": 0.2, "RPBE": 0.19}}, "top_above_the_free_molecule_eV": {"covered": {"rev-vdW-DF2": -2.25, "r²SCAN+rVV10": -2.82, "optB88-vdW": -1.84, "RPBE": 2.1, "range": "4.92 eV, 218% of their mean size (0.98 eV without RPBE)", "signs": "differ, but only by RPBE's"}, "clean": {"rev-vdW-DF2": -4.63, "r²SCAN+rVV10": -5.22, "optB88-vdW": -4.54, "RPBE": -2.5}}, "rise_of_the_top_from_the_clean_face_eV": {"rev-vdW-DF2": 2.38, "r²SCAN+rVV10": 2.4, "optB88-vdW": 2.7, "RPBE": 4.6, "range": "2.22 eV, 74% of their mean size (0.32 eV without RPBE)", "signs": "agree"}, "entrance": "PET-MAD pressed the molecule through the layer onto the slab and lifted it off in several ways, and DFT relaxed only the highest point of the lowest one or two, with the height of its centre held and springs that keep its bonds from stretching far, which can raise it. A point whose layer then moved by over 0.8 Å is passed over, so the easiest way in may be lower. It lay 5.2 Å from the slab, and at -0.23 eV against the free molecule in rev-vdW-DF2. So no clear barrier over the gas was seen, but the potential may hide one further in.", "rates": {"about": "By transition-state theory, at kT/h over the highest in free energy of the top and the two sides, with no tunnelling, diffusion or count of equivalent paths. Where two fragments meet, a constant is per site, and is to be multiplied by both coverages. The adsorbate's atoms vibrate harmonically on a rigid slab, with imaginary modes and those under 50 cm⁻¹ raised to that, which understates the entropy of what is loosely bound. They leave out the layer's own vibrations and the entropy of its arrangements. The products apart have no energy here, so no rise to them is counted.", "°C": [200, 300, 400], "forward": {"rev-vdW-DF2_zero_point_change_to_the_top_eV": -0.06, "rev-vdW-DF2_prefactor_over_the_top_at_300_°C_per_s": "3.2e+12", "log10_rate_constant_per_s": {"rev-vdW-DF2": [8.6, 9.3, 9.8], "r²SCAN+rVV10": [8.9, 9.6, 10.0], "optB88-vdW": [7.5, 8.4, 9.0], "RPBE": [4.6, 6.0, 7.0], "range": [4.3, 3.6, 3.0], "range_without_RPBE": [1.4, 1.2, 1.0]}}, "from_the_gas": {"about": "Of an ideal gas that is trapped at every collision, and then either leaves or takes this step, on 15 sites a nm². It assumes a free way to where the path begins, which may be a ready hole in the layer, so the real chance may be orders of magnitude lower.", "collisions_per_site_and_s_at_10_Pa": [5000.0, 4600.0, 4200.0], "log10_chance_per_collision_if_the_way_in_is_free": {"rev-vdW-DF2": [0.0, 0.0, 0.0], "r²SCAN+rVV10": [0.0, 0.0, 0.0], "optB88-vdW": [0.0, 0.0, 0.0], "RPBE": [-29.8, -25.8, -23.0], "range": [29.8, 25.8, 23.0], "range_without_RPBE": [0.0, 0.0, 0.0]}}}, "in_rev-vdW-DF2": {"apart": {"RuCl2(CO)3*": "Ru to 3 Ru; C to 3 Ru; O to 1 Ru; Cl to 3 Ru; Cl to 1 Ru", "CO*": "C to 3 Ru"}, "along_the_path": {"before": {"eV_against_the_top_on_the_structures_mesh": -0.28, "parting_Ru1–C2_Å": 2.06, "bonded": "Ru to 3 Ru; C to 3 Ru (×2); O to 1 Ru (×2); Cl to 3 Ru; Cl to 1 Ru"}, "top": {"eV_against_the_top_on_the_structures_mesh": 0.0, "parting_Ru1–C2_Å": 2.58, "bonded": "Ru to 3 Ru; C to 3 Ru (×2); O to 1 Ru; Cl to 3 Ru; Cl to 1 Ru"}, "after": {"eV_against_the_top_on_the_structures_mesh": -0.17, "parting_Ru1–C2_Å": 3.04, "bonded": "Ru to 3 Ru; C to 3 Ru (×2); O to 1 Ru; Cl to 3 Ru; Cl to 1 Ru"}}, "at_the_top": {"bonds_to_the_slab_Å": {"Ru1–Ru(s)": [2.65, 2.67, 2.77], "C2–Ru(s)": [2.04, 2.12, 2.24], "C6–Ru(s)": [2.26, 2.37, 2.42], "O7–Ru(s)": [2.2], "Cl8–Ru(s)": [2.5, 2.57, 2.63], "Cl9–Ru(s)": [2.47]}, "own_bonds_Å": {"C2–O3": 1.21, "Ru1–C4": 1.92, "C4–O5": 1.15, "Ru1–C6": 1.88, "C6–O7": 1.23, "Ru1–Cl8": 2.58, "Ru1–Cl9": 2.4}, "bader_charge_e": -1.18, "bader_charges_e": {"Ru1": 0.67, "C2": 0.55, "O3": -1.03, "C4": 0.97, "O5": -1.06, "C6": 0.55, "O7": -1.07, "Cl8": -0.38, "Cl9": -0.38}, "work_function_eV": {"the_layer_alone": 6.34, "with_it": 6.47}, "wavenumbers_cm-1": "139i 51 57 108 114 147 155 171 186 190 196 212 230 251 258 276 329 363 384 418 427 438 479 535 1538 1625 2026", "to_the_nearest_spectators_Å": ["O7–C(l) 2.71", "C6–C(l) 2.76", "Cl9–C(l) 2.90"], "structure_Å": "Ru1 0.00 0.00 2.08; C2 1.00 2.27 1.39; O3 1.09 3.00 2.35; C4 -0.21 0.41 3.95; O5 -0.38 0.67 5.05; C6 -1.69 0.70 1.67; O7 -2.70 1.31 2.04; Cl8 2.57 -0.18 1.97; Cl9 -0.16 -2.38 2.33; Ru(s) -1.60 -0.75 -0.05; Ru(s) 1.16 -0.80 -0.16; Ru(s) -0.26 1.58 -0.06; Ru(s) 2.47 1.53 0.06; Ru(s) 1.10 3.95 -0.09; Ru(s) -2.96 1.58 -0.13; Ru(s) 3.80 -0.79 -0.12; Ru(s) -0.22 -3.07 -0.05; C(l) -1.56 3.76 1.85; C(l) -3.12 -1.65 1.47; C(l) 2.61 -3.10 1.83"}}, "notes": ["In RPBE the reactant lies above the free molecule at this structure, so barriers and rates from that state mean little there."], "doubts": ["Some of these results are doubtful; see the notes after them."], "notes_on_the_results": {"doubts": ["In rev-vdW-DF2 1 of 5 starts of RuCl2(CO)3* on the clean face didn't stay as they were. The lowest of those became RuCl(CO)3* + Cl*, 0.22 eV below the given state, which may be short-lived.", "On PET-MAD 61 of 112 starts of RuCl2(CO)3* on the clean face broke up, so it may split as it lands. Its state is only the lowest that stayed whole."]}, "run_times": ["a search for a fragment's layers with the learned potential PET-MAD (104 atoms): 2,716 s on 16 vCPUs (AMD EPYC).", "anneals by molecular dynamics, and relaxations with a learned potential, and not DFT (80 atoms): 136 s on one shared H100.", "relaxations with a learned potential, and not DFT (80 atoms): 2 s on one shared H100.", "rev-vdW-DF2 relaxation of a slab in our DFT code, 4 runs (80 atoms): 74 to 128 s each on 16 vCPUs (AMD EPYC).", "rev-vdW-DF2 single point on a slab in our DFT code, with a search for lower electronic states, 4 runs (80 to 89 atoms): 51 to 387 s each on 16 vCPUs (AMD EPYC, Intel Xeon).", "a search for a fragment's poses with the learned potential PET-MAD (73 atoms): 841 s on 16 vCPUs (AMD EPYC).", "a search for a step's saddles with the learned potential PET-MAD, 2 runs (73 to 89 atoms): 845 to 927 s each on 16 vCPUs (AMD EPYC).", "a search for a fragment's poses among spectators with the learned potential PET-MAD (89 atoms): 869 s on 16 vCPUs (AMD EPYC).", "rev-vdW-DF2 search for a saddle and its ends in our DFT code, with the learned potential PET-MAD choosing the steps (89 atoms): 1,904 s on 16 vCPUs (Intel Xeon).", "r²SCAN+rVV10 single point on a slab in our DFT code, with a search for lower electronic states, 2 runs (80 to 89 atoms): 245 to 423 s each on 16 vCPUs (AMD EPYC, Intel Xeon).", "optB88-vdW single point on a slab in our DFT code, with a search for lower electronic states, 2 runs (80 to 89 atoms): 61 to 96 s each on 16 vCPUs (AMD EPYC, Intel Xeon).", "RPBE single point on a slab in our DFT code, with a search for lower electronic states, 2 runs (80 to 89 atoms): 66 to 114 s each on 16 vCPUs (AMD EPYC, Intel Xeon).", "rev-vdW-DF2 force constants of an adsorbate by finite differences in our DFT code, 2 runs (89 atoms): 619 to 695 s each on 16 vCPUs (AMD EPYC, Intel Xeon)."]}